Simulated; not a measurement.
{"formula": "C22H27Cl2NPb", "space_group": "C2", "property": "spin–orbit splittings at the band edges", "method": {"name": "r²SCAN with spin–orbit coupling", "program": "dft", "known_error": "In our tests on 11 semiconductors with no atom heavier than tellurium, r²SCAN's split-off energies were typically 5% under the measured ones (in Carrier and Wei, arXiv:cond-mat/0403409), while its gaps are usually too narrow, and its spin splittings have had only one test against measurement (Sakano et al., arXiv:1205.3005)."}, "notes": ["The bands, and so the gap, were made self-consistent with spin–orbit coupling, with no atom moved.", "Coordinates of k are in the reciprocal axes of the conventional cell.", "The remaining notes are on the crystal's structure and ground state.", "Without spin–orbit coupling, the gap in r²SCAN+rVV10 of a halide of Tl or Pb is typically about 10% too narrow."], "values": {"r²SCAN_gap_without_the_coupling_eV": 4.37, "r²SCAN_gap_with_the_coupling_eV": 4.32, "valence_top_at": "near k = (0.25, 0, 0.21)", "conduction_bottom_at": "near k = (0.92, 0, 0)", "valence_spin_splitting_meV": 46, "valence_spin_splitting_coefficient_α_eV_Å": 0.18, "conduction_spin_splitting_meV": 11, "conduction_spin_splitting_coefficient_α_eV_Å": 0.13}, "structure": {"cell": {"a": 14.528, "b": 9.571, "c": 10.268, "beta": 132.03}, "sites": [["N", "2a", 0, 0.0035, 0], ["H", "2b", 0, 0.0463, 0.5], ["H", "4c", -0.0007, 0.157, 0.1469], ["H", "4c", 0.0363, 0.4642, 0.8461], ["H", "4c", 0.0427, 0.8496, 0.901], ["H", "4c", 0.1136, 0.0229, 0.2728], ["H", "4c", 0.1336, 0.1573, 0.1725], ["H", "4c", 0.1235, 0.5422, 0.1411], ["H", "4c", 0.1383, 0.8481, 0.1342], ["H", "4c", 0.1399, 0.2742, 0.8212], ["H", "4c", 0.1575, 0.4336, 0.5206], ["H", "4c", 0.1619, 0.1774, 0.5305], ["H", "4c", 0.1588, 0.9814, 0.0331], ["H", "4c", 0.1702, 0.6647, 0.9125], ["H", "4c", 0.1916, 0.9274, 0.5939], ["Pb", "2b", 0, 0.6836, 0.5], ["C", "2b", 0, 0.1595, 0.5], ["C", "2b", 0, 0.4507, 0.5], ["C", "4c", 0.0666, 0.0922, 0.1601], ["C", "4c", 0.0892, 0.3778, 0.5137], ["C", "4c", 0.0901, 0.2322, 0.5158], ["C", "4c", 0.0921, 0.9136, 0.0184], ["C", "4c", 0.1193, 0.4154, 0.9633], ["C", "4c", 0.1674, 0.7904, 0.7357], ["C", "4c", 0.1679, 0.4593, 0.1281], ["C", "4c", 0.1774, 0.3087, 0.9493], ["C", "4c", 0.2157, 0.7463, 0.9002], ["C", "4c", 0.2262, 0.8959, 0.7214], ["Cl", "4c", 0.1097, 0.6932, 0.3632]], "relaxed_in": "r²SCAN+rVV10", "starting_structure": "a measured one from the Crystallography Open Database"}, "ground_state": {"method": "r²SCAN+rVV10", "program": "dft", "energy_above_hull_meV_per_atom": 192, "magnetic_order": "none"}, "notes_on_the_results": {"notes": ["Without the coupling, neither edge is a threefold level that lies clear of the other bands, so no split-off energy is given.", "Spins at the valence edge: the band's two branches lie 46 meV apart. The edge lies 0.179 Å⁻¹ from the zone-boundary point k = (0, 0, 0.5), where time reversal makes them meet, and 21 meV higher than the band there. Near that point they part by 2αk, with a linear coefficient α of 0.18 eV Å roughly along [0 0 1] and next to nothing across it. The spins keep mostly to one axis, along [2 0 −3]. Their component along it makes up 100% of their squared length, with each direction of k weighted by its splitting squared. Rashba's pattern makes up 16% of the spins' squared length, with the same weights.", "Spins at the conduction edge: the band's two branches lie 11 meV apart. The edge lies 0.049 Å⁻¹ from the zone-boundary point k = (1, 0, 0), where time reversal makes them meet, and 2.6 meV lower than the band there. Near that point they part by 2αk, with a linear coefficient α of 0.13 eV Å along [2 0 3], 0.11 along [0 1 0], and next to nothing at right angles to both. The spins point towards the point or away from it, in a radial pattern. Their component along any one axis makes up at most 59% of their squared length, with each direction of k weighted by its splitting squared. Rashba's pattern makes up 0% of the spins' squared length, with the same weights."]}, "run_times": {"this_property": ["r²SCAN single point, 2 runs (53 atoms): 10 s (24 k-points) and 13 s (72 k-points) on 16 vCPUs.", "r²SCAN single point with band energies, 2 runs (53 atoms, 24 k-points): 18 s (bands at 33 k-points) and 36 s (bands at 47 k-points) on 16 vCPUs.", "r²SCAN+SOC single point with band energies (53 atoms, 24 k-points, with a search for the band edges over many further k-points): 89 s on 16 vCPUs (AMD EPYC).", "Together these used 44 vCPU-minutes."]}}